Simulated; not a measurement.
{"fragment": "Br2", "formula": "Br2", "face": "Mo₅Si₃(110)", "about": "Part of a network of reactions for the thermal atomic layer deposition of Mo5Si3 on itself. The slab was cut from the crystal at rev-vdW-DF2's lattice (a = 9.661, c = 4.905 Å), and is 6.8 Å thick, with its lowest 39% of atoms held and Si outermost. In rev-vdW-DF2 it had the lowest surface energy of 18 endings of 3 low-index faces that aren't polar, each in its smallest cell, at chemical potentials midway between those of the film's equilibria with its two neighbouring solids. In rev-vdW-DF2's tests of this slab with Cl, CO and an adatom, a finer k-mesh than the energies' moved an energy of adsorption by up to 0.01 eV (0.7%), a wider cell (where the site was the same) by 0.010 eV (0.5%), and more held layers by 0.11 eV (5.8%), where the percentages are of those energies' mean size.", "method": "Plane-wave PAW DFT. rev-vdW-DF2 made the structures and vibrations, from starts that learned potentials proposed, and r²SCAN+rVV10, optB88-vdW and RPBE are single points on those structures. optB88-vdW is close kin to rev-vdW-DF2, so their agreement shows little, and RPBE has no dispersion, so it binds large fragments too weakly. A star marks what is adsorbed. Each fragment is alone in its cell on a clean face, where a film that grows is crowded and rough. Energies are electronic, with no zero-point energy unless they say so. The slab is Mo30Si24, with its lowest 21 atoms held, in a cell of 1.01 nm² by 22.5 Å, with a dipole correction. Its k-mesh is 2×2 shifted for structures and 3×3 for energies, which are extrapolated from a Gaussian smearing of 0.2 eV. Each energy had a search for lower electronic states. rev-vdW-DF2's also tested for a magnet, and the other methods have spin only where it found one. Free molecules and solids were relaxed in rev-vdW-DF2 too, in cells and meshes of their own, and each method has one cutoff for them and the slab. Atoms count as bonded within 1.22 times the sum of their covalent radii plus 0.1 Å, and hollows of different stacking aren't told apart. Wavenumbers are with the slab held still, so by the reduced mass the stretch of a bond to one of its atoms is too low, by up to about half where that atom is much the lighter.", "search": "The learned potential PET-MAD relaxed 40 starts, which were made by docking it at random sites. Another learned potential relaxed 48 more starts. DFT relaxed 2 of the proposed structures.", "known_errors": ["Against 9 binding energies of H, O and small molecules on Ru, Rh and Ir, derived from measurements, the mean absolute error was 0.33 eV (29% of the mean size) in rev-vdW-DF2, 0.49 (43%) in r²SCAN+rVV10, 0.33 (29%) in optB88-vdW and 0.29 (25%) in RPBE. In rev-vdW-DF2, all of them were too strong. RPBE's error is mostly that of NH₃ and two alkanes, which it binds too weakly or not at all. In rev-vdW-DF2, 7 differences between them of over 0.2 eV (0.61 on average) were 25% off, and 100% had the right sign. So rev-vdW-DF2 missed our pass mark (0.2 eV and 25%, with differences under 50% off and 85% right in sign). Trends between faces are barely tested. No measured case had a halogen, a precursor or a large ligand, or was on Mo or a compound.", "A random 75 early fragments were searched again, about three times as hard and from another seed. In rev-vdW-DF2 that found a state over 0.1 eV lower (3% of a mean formation energy) in 6 of them, by at most 0.8 eV. The larger ones among them had had about 50 to 65 starts on PET-MAD, where later ones have 112."], "first_starts_that_became_something_else_on_PET-MAD": {"2 Br*": 40}, "outcome": "No minimum was found in which it stays whole. In rev-vdW-DF2 the lowest of its starts relaxed to 2 Br*.", "run_times": ["a search for a fragment's poses with the learned potential PET-MAD (56 atoms): 130 s on 16 vCPUs (AMD EPYC).", "relaxations with a learned potential, and not DFT (56 atoms): 9 s on one shared H100.", "rev-vdW-DF2 relaxation of a slab, 3 runs (54 to 56 atoms): 20 to 108 s each on 16 vCPUs (AMD EPYC, Intel Xeon).", "rev-vdW-DF2 single point on a slab, with a search for lower electronic states, 2 runs (54 atoms): 14 to 130 s each on 16 vCPUs (AMD EPYC, Intel Xeon).", "r²SCAN+rVV10 single point on a slab, with a search for lower electronic states (54 atoms): 105 s on 16 vCPUs (Intel Xeon).", "optB88-vdW single point on a slab, with a search for lower electronic states (54 atoms): 19 s on 16 vCPUs (AMD EPYC).", "RPBE single point on a slab, with a search for lower electronic states (54 atoms): 16 s on 16 vCPUs (AMD EPYC)."]}